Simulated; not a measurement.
{"formula": "As2Te3", "space_group": "C2/m", "property": "a dopant's or impurity's charge states, levels and formation energy", "of": {"defect": "Fe on As's site", "site": ["As", "4i", 0.2951, 0, 0.8586]}, "series": ["Guests on As's site in As2Te3 (C2/m)", "Fe on As's site in different crystals"], "results": {"r²SCAN+rVV10": {"method": {"name": "r²SCAN+rVV10 supercell at one k-point, searched from several starting structures in PBEsol, corrected for its size, and set against HSE06's band edges", "program": "VASP 6.6.1 for the supercells and the alignment of the band edges, and our DFT code for the host's permittivities, gap in HSE06 and competing phases, with our own scripts for the search, the relaxations and the size correction", "known_error": "As it's run here, against 45 measured levels of 3d metals on a site (19 in Si or Ge), this method was 0.21 eV off on average, or 17% of the gap (101% at worst), and mostly too high, where guessing mid-gap is 24% off. Any that it didn't find in the gap (8) count as at its edge. That missed our pass mark, since it often mistook the change from one guest to another. As it's run here, 30 levels of 3d metals were 0.19 eV from measured ones on average, or 22% of their mean depth, and mostly too high. Any that it didn't find in the gap (1) count as at its edge. For impurities of all sorts it missed our pass mark in Ge, since it lacked over a fifth of the levels and it often mistook the change from one guest to another: 29 levels were 24% of the gap off on average, and mostly too high. The tests of the method as it's run here weren't blind: the calculation, and our rules for which values count, were refined after results on those cases had been seen, though nothing was fitted to them. With earlier builds and no larger supercell, a blind test passed our mark on 28 levels of Ti to Cu, nearly all in tetrahedral semiconductors, whose depths were 0.18 eV from measured ones on average (21% of the mean depth), though both in gaps of over 3.5 eV were 0.8 eV too high. Formation energies were checked only for 8 interstitial 3d metals in Si, and were 0.43 eV (16%) from measured ones on average, and mostly too low.", "formation_energies": "They are VASP's, and aren't shifted to our DFT code's, since no repeat in that code gave one. Only one of the host's elements is set by our DFT code's formation energy of the host. VASP's PAW files here are lighter, and on 247 binary compounds such files' formation energies differed from our DFT code's by 2% on average, but by up to 0.6 eV an ion in oxides."}, "values": {"stable_charges": null, "transition_levels": null, "formation_energy_with_fermi_level_at_valence_band_top_eV": null, "formation_energy_with_fermi_level_in_mid_gap_eV": null}}, "HSE06": {"method": {"name": "HSE06 supercell at one k-point, with the atoms relaxed from where r²SCAN+rVV10 left them after a search in PBEsol, and also from where the other hybrid did, and corrected for its size", "program": "Our DFT code, after the semilocal runs in VASP 6.6.1, with our own scripts for the search, the relaxations and the size correction", "known_error": "As it's run here, against 45 measured levels of 3d metals on a site (19 in Si or Ge), this method was 0.18 eV off on average, or 16% of the gap (101% at worst), where guessing mid-gap is 24% off. Any that it didn't find in the gap (7) count as at its edge. That missed our pass mark, since it often mistook the change from one guest to another. As it's run here, 30 levels of 3d metals were 0.18 eV from measured ones on average, or 21% of their mean depth. Any that it didn't find in the gap (5) count as at its edge. For impurities of all sorts it missed our pass mark in Ge, since it lacked over a fifth of the levels and it often mistook the change from one guest to another: 30 levels were 24% of the gap off on average, and mostly too high. The tests of the method as it's run here weren't blind: the calculation, and our rules for which values count, were refined after results on those cases had been seen, though nothing was fitted to them."}, "values": {"stable_charges": null, "transition_levels": null}}, "DD-RSH-CAM": {"method": {"name": "DD-RSH-CAM supercell at one k-point, with the atoms relaxed from where r²SCAN+rVV10 left them after a search in PBEsol, and also from where the other hybrid did, and corrected for its size", "program": "Our DFT code, after the semilocal runs in VASP 6.6.1, with our own scripts for the search, the relaxations and the size correction", "known_error": "As it's run here, against 42 measured levels of 3d metals on a site (19 in Si or Ge), this method was 0.23 eV off on average, or 19% of the gap (89% at worst), where guessing mid-gap is 24% off. Any that it didn't find in the gap (7) count as at its edge. That missed our pass mark, since it often mistook the change from one guest to another. It gave no value for 3 more. As it's run here, 27 levels of 3d metals were 0.44 eV from measured ones on average, or 51% of their mean depth. We count that as a miss. Any that it didn't find in the gap (7) count as at its edge. It gave no value for 3 more, which may be the harder ones. For impurities of all sorts it missed our pass mark in Ge, since it lacked over a fifth of the levels and it often mistook the change from one guest to another: 30 levels were 23% of the gap off on average, and mostly too high. The tests of the method as it's run here weren't blind: the calculation, and our rules for which values count, were refined after results on those cases had been seen, though nothing was fitted to them."}, "values": {"stable_charges": null, "transition_levels": null}}}, "explaining_quantities": {"about": "These are for the first supercell, and the charges that came out stable, except those whose energy is only an estimate. Each functional relaxes from the last one's structure, and stops once it's predicted to gain under 8 meV more (16 in r²SCAN, after its first step), so distances may be a few hundredths of an Å off its own minimum, or still the last one's. One k-point can split bonds that should be equal, by as much as 6% for a soft centre in a narrow gap, and so a splitting of that size doesn't show a real distortion. A guest's move off its site may be false too. Orbitals are Kohn–Sham ones at the supercell's one k-point, which misses the band edges, and count from that functional's own valence-band top with no correction for the cell's charge, so they aren't transition levels. The nearest atoms needn't all be bonded.", "host_band_edges_on_r²SCAN+rVV10's_structure_with_the_mean_potentials_aligned": {"r²SCAN+rVV10": {"valence_band_top_eV": 0.0, "conduction_band_bottom_eV": 0.52}, "HSE06": {"conduction_band_bottom_eV": 0.61}}, "r²SCAN+rVV10": {"moments_and_shares": "within VASP's atomic spheres", "nearest_atoms_of_the_replaced_atom_Å": {"Te": [2.73, 2.83, 2.83, 2.93, 2.93, 3.0]}, "by_charge": {"+2": {"is_settled": false, "nearest_atoms_Å": {"Te": [2.63, 2.73, 2.73]}, "guest_off_its_site_Å": 0.06, "largest_move_of_a_host_atom_Å": 0.41, "the_cell's_moment_μB": 3, "moment_on_the_guest_μB": 2.67, "highest_filled_orbital": {"eV": -0.17, "percent_on_the_guest": 3}, "lowest_empty_orbital": {"eV": 0.18, "percent_on_the_guest": 52}}, "+1": {"is_settled": false, "nearest_atoms_Å": {"Te": [2.62, 2.68, 2.68, 2.71, 2.71]}, "guest_off_its_site_Å": 0.1, "largest_move_of_a_host_atom_Å": 0.37, "the_cell's_moment_μB": 2, "moment_on_the_guest_μB": 2.21, "highest_filled_orbital": {"percent_on_the_guest": 2}, "lowest_empty_orbital": {"eV": 0.37, "percent_on_the_guest": 61}}, "0": {"is_settled": false, "nearest_atoms_Å": {"Te": [2.6, 2.66, 2.69, 2.88, 3.0]}, "guest_off_its_site_Å": 0.12, "largest_move_of_a_host_atom_Å": 0.59, "the_cell's_moment_μB": 3, "moment_on_the_guest_μB": 2.83, "highest_filled_orbital": {"eV": 0.02, "percent_on_the_guest": 16}, "lowest_empty_orbital": {"eV": 0.54, "percent_on_the_guest": 28}}, "-1": {"is_settled": false, "nearest_atoms_Å": {"Te": [2.77, 2.79, 2.83, 2.83]}, "guest_off_its_site_Å": 0.12, "the_cell's_moment_μB": 4, "moment_on_the_guest_μB": 3.3, "highest_filled_orbital": {"percent_on_the_guest": 78}, "lowest_empty_orbital": {"eV": 0.64, "percent_on_the_guest": 8}}}}, "HSE06": {"moments_and_shares": "Hirshfeld's and Voronoi's, in our DFT code", "nearest_atoms_of_the_replaced_atom_Å": {"Te": [2.7, 2.82, 2.82, 2.91, 2.92, 2.99]}, "by_charge": {"0": {"is_settled": false, "nearest_atoms_Å": {"Te": [2.65, 2.73, 2.88, 3.01]}, "guest_off_its_site_Å": 0.14, "largest_move_of_a_host_atom_Å": 0.63, "the_cell's_moment_μB": 3, "moment_on_the_guest_μB": 3.18, "highest_filled_orbital": {"eV": -0.1, "percent_on_the_guest": 3}, "lowest_empty_orbital": {"eV": 0.57, "percent_on_the_guest": 13}}, "-1": {"is_settled": false, "nearest_atoms_Å": {"Te": [2.78, 2.82, 2.83, 2.86, 2.87]}, "guest_off_its_site_Å": 0.11, "largest_move_of_a_host_atom_Å": 0.29, "the_cell's_moment_μB": 4, "moment_on_the_guest_μB": 3.49, "highest_filled_orbital": {"percent_on_the_guest": 6}, "lowest_empty_orbital": {"eV": 0.93, "percent_on_the_guest": 0}}}}, "DD-RSH-CAM": {"moments_and_shares": "Hirshfeld's and Voronoi's, in our DFT code", "nearest_atoms_of_the_replaced_atom_Å": {"Te": [2.72, 2.82, 2.82, 2.93, 2.93, 2.99]}, "by_charge": {"0": {"is_settled": false, "nearest_atoms_Å": {"Te": [2.82, 2.85, 2.85, 2.94]}, "guest_off_its_site_Å": 0.11, "largest_move_of_a_host_atom_Å": 0.55, "the_cell's_moment_μB": 5, "moment_on_the_guest_μB": 4.08, "highest_filled_orbital": {"percent_on_the_guest": 1}, "lowest_empty_orbital": {"eV": 0.87, "percent_on_the_guest": 2}}, "-1": {"is_settled": false, "nearest_atoms_Å": {"Te": [2.83, 2.88, 2.89, 2.94, 2.94]}, "guest_off_its_site_Å": 0.1, "largest_move_of_a_host_atom_Å": 0.38, "the_cell's_moment_μB": 4, "moment_on_the_guest_μB": 3.72, "highest_filled_orbital": {"eV": -0.14, "percent_on_the_guest": 2}, "lowest_empty_orbital": {"eV": 0.83, "percent_on_the_guest": 0}}}}}, "structure": {"host": {"relaxed_in": "r²SCAN+rVV10", "relaxed_by": "our DFT code", "cell": {"a": 14.613, "b": 4.022, "c": 9.989, "beta": 94.73}, "sites": [["As", "4i", 0.1175, 0, 0.4386], ["As", "4i", 0.2951, 0, 0.8586], ["Te", "4i", 0.1283, 0, 0.9679], ["Te", "4i", 0.2785, 0, 0.3361], ["Te", "4i", 0.4653, 0, 0.7121]], "starting_structure": "a measured one from the Crystallography Open Database"}, "defect_in_r²SCAN+rVV10": {"supercell_vectors_Å": [[-0.856, 0.0, 9.952], [7.307, -10.054, 0.024], [7.307, 10.054, 0.024]], "the_16_nearest_atoms_from_the_guest_by_charge_Å": {"+2, not settled": [["Te", -2.27, 0.0, 1.09], ["Te", 2.31, 0.0, -1.26], ["Te", -0.81, 1.9, -1.78], ["Te", -0.81, -1.91, -1.78], ["Te", 0.97, -1.91, 1.71], ["Te", 0.97, 1.91, 1.71], ["As", -1.48, -2.06, 2.91], ["As", -1.48, 2.06, 2.91], ["As", 1.58, -2.11, -2.88], ["As", 1.58, 2.11, -2.89], ["As", 0.01, -4.11, 0.06], ["As", 0.01, 4.11, 0.06], ["Te", -2.5, 4.03, 1.13], ["Te", -2.51, -4.03, 1.12], ["As", -2.4, 0.0, -4.27], ["Te", -0.77, -0.01, 4.87]], "+1, not settled": [["Te", -2.34, 0.0, 1.11], ["Te", 2.32, 0.0, -1.22], ["Te", -0.78, 1.87, -1.75], ["Te", -0.79, -1.87, -1.75], ["Te", 0.9, -1.88, 1.73], ["Te", 0.9, 1.88, 1.73], ["As", -1.57, -1.99, 2.92], ["As", -1.57, 2.01, 2.92], ["As", 1.62, 2.11, -2.82], ["As", 1.61, -2.11, -2.83], ["As", -0.03, -4.07, 0.11], ["As", -0.02, 4.07, 0.11], ["Te", -2.54, 4.02, 1.16], ["As", -2.44, 0.0, -4.25], ["Te", -2.55, -4.02, 1.16], ["Te", -0.81, 0.0, 4.9]], "0, not settled": [["Te", 2.24, 0.05, -1.3], ["Te", -2.33, 0.06, 1.15], ["Te", -0.8, -1.88, -1.71], ["Te", 0.86, 1.93, 1.65], ["Te", 1.02, -1.96, 1.84], ["Te", -1.05, 2.07, -1.9], ["As", 1.62, -2.05, -2.79], ["As", -1.48, -2.01, 2.9], ["As", -1.56, 1.99, 2.91], ["As", 1.3, 2.27, -3.07], ["As", 0.07, -4.04, 0.16], ["As", -0.1, 4.14, 0.06], ["As", -2.36, 0.01, -4.18], ["Te", -2.48, -3.97, 1.12], ["Te", 2.73, -3.96, -1.21], ["Te", -0.73, 0.01, 4.9]], "-1, not settled": [["Te", -2.47, 0.01, 1.17], ["Te", 2.4, -0.02, -1.34], ["Te", 0.89, 1.95, 1.75], ["Te", 0.91, -1.97, 1.75], ["Te", -0.86, -1.96, -1.85], ["Te", -0.9, 1.97, -1.83], ["As", -1.59, -1.97, 2.86], ["As", 1.52, 2.08, -2.85], ["As", -1.59, 1.97, 2.89], ["As", 1.56, -2.11, -2.86], ["As", -0.05, -4.04, 0.09], ["As", -0.06, 4.05, 0.12], ["As", -2.4, -0.01, -4.18], ["Te", -2.58, -3.99, 1.12], ["Te", -2.59, 3.99, 1.15], ["Te", -0.78, 0.0, 4.88]]}}}, "notes": {"on all the methods": ["Charges from +3 to −3 were calculated, in a supercell of 50 atoms whose images lie 10.0 Å apart. There, at one mean-value k-point, away from Γ, VASP relaxed 112 defect structures with PBEsol, and then, with r²SCAN+rVV10, the best at each charge that the defect held. A relaxation stops, often at its first step in the second functional, once it is predicted to gain under 4 meV more in the first or 8 meV in the second (16 after its first step), and that gain is counted. One that runs out of steps may have up to 50 meV left. The size correction (after Kumagai and Oba) uses a static permittivity of 21 to 140 by axis. Each of two sites of As had its own search through the charges. The numbers here are for the site As2, on which the defect costs least in PBEsol at a charge of −1.", "The levels on the other site are only for information, and are from r²SCAN+rVV10's energies, counted from HSE06's valence-band top. On As1 it costs 0.50 eV more in mid-gap, and has (0/−1) at 0.43 eV.", "Only the nearest neighbours are listed, so longer bonds may be left out.", "An element's sites are numbered in the order in which the structure lists them.", "Every value leaves out spin–orbit coupling, which in r²SCAN+rVV10 narrows the host's gap by 0.14 eV (26%).", "The host was relaxed with its symmetry kept. On a coarser k-mesh that both codes took, VASP's gap with the supercell's PAW files differs from our DFT code's in HSE06 by −0.042 eV (−5.5%), and in DD-RSH-CAM by −0.019 eV (−3.1%). The conduction-band bottom is set by our DFT code's gap, so depths below it from VASP's cells would change by as much against VASP's own.", "DD-RSH-CAM's share of exact exchange comes from the electronic permittivity in r²SCAN, and wasn't made self-consistent. Fitted to the screening in the random-phase approximation on r²SCAN's bands, its inverse range is 1.20 Å⁻¹.", "The search can miss a lower structure. In the quickest 59 settled defects of a random sample, twelve further random starting structures at each charge that they held lowered the least energy at some Fermi level by over 0.1 eV in 8, in r²SCAN's first supercell, and by up to 1.3 eV (26% of that gap). This record's search had no such random structures.", "These energies are the first supercell's alone, at one k-point. ", "To scale any error here, 0.1 eV is 13% of this crystal's gap in HSE06. The tests and other runs of ours that the methods' notes cite mostly used earlier builds of the programs."], "on r²SCAN+rVV10": ["The band edges are HSE06's, by our DFT code, 0.8 eV apart, with the top placed by VASP. Aligned by the mean electrostatic potential, HSE06's valence-band top lies 0.15 eV below r²SCAN+rVV10's, and its conduction-band bottom 0.09 eV above r²SCAN+rVV10's, whose gap is 0.52 eV with the supercell's settings. Unless it is said below, a deep level stays put while those edges move, so its depth changes by that edge's shift.", "The defect's levels aren't settled, since at a charge of −3 a rearrangement reached the far half of the cell. Started from the same rearrangement, the perfect supercell gains nothing that matters in PBEsol, so the rearrangement is the defect's own, and reaches too far for this cell.", "The study goes on without counting those runs of the defect, so none of the numbers below is settled. That leaves no calculated state at a charge of −3, though one there may be stable. It may lie far lower, so any formation energy below may be far too high, and any charge beyond those that were calculated is a guess. As the Fermi level rises through the gap, the defect's charge goes from +2 to +1, then 0, then −1. (+2/+1) lies 0.09 eV above the valence-band top and 0.67 eV below the conduction-band bottom. (+1/0) lies 0.21 eV above the valence-band top and 0.55 eV below the conduction-band bottom. (0/−1) lies 0.51 eV above the valence-band top and 0.25 eV below the conduction-band bottom.", "Formation energy, not settled: 0.46 eV with the Fermi level in mid-gap (0.15 eV at the valence-band top and 0.21 eV at the conduction-band bottom), under the conditions of growth that favour the defect most, with chemical potentials, counted from the elements at 0 K, of −0.48 eV for Fe and −0.02 eV for As, in equilibrium with elemental Te and solid FeAs₂ from the Materials Project.", "At a charge of −1 the defect can capture a hole from the valence-band top, which frees 0.51 eV. Its luminescence isn't settled, since its levels aren't, so these numbers are only for information. The atoms then move, by 8.1 amu^½ Å in mass-weighted distance, and give 0.27 eV to phonons, so the emission peaks at 0.24 eV. Of that relaxation, 0.03 eV is the correction for the cell's size, mostly for the ions' polarisation beyond it. The motion and its forces are only those within the cell. By the forces that set off that motion, the phonons' mean energy is 8 meV, and so the Huang–Rhys factor is 34. That makes the band 0.11 eV wide at half its height in the cold, and 0.28 eV at 300 K. The two states' parabolas cross 0.05 eV up, which is the classical barrier to capture without light. Any error in HSE06's gap passes into these energies.", "Where Fe has a partly filled d or f shell, its levels are less sure, since r²SCAN misplaces such a shell. The spin isn't settled, since with four unpaired electrons the charge of +1 lies only about 0.01 eV higher than with two; and with five unpaired electrons the charge of 0 lies only about 0.06 eV higher than with three. That near the valence-band top, and at so high a charge, (+2/+1) may not lie in the gap at all, given the error of the correction for the cell's size.", "These further numbers aren't settled. A state at a charge of −3 isn't counted, since a rearrangement reached the far half of the cell. If it is counted, then by r²SCAN+rVV10's own states, at +3, +2, +1, 0, −1, −2 and −3, the uncounted state at a charge of −3 misses being stable by 0.03 eV. A carrier in a wide orbital is counted from its band edge there, and moves with it from r²SCAN to HSE06. The energy of so spread an electron depends on the cell. At its one k-point, the perfect crystal's lowest empty level lies 0.09 eV above the conduction-band bottom.", "The chemical potentials rest on energies at 0 K in r²SCAN+rVV10, by our DFT code, of the elements, the host and any competing phases, each relaxed within its symmetry and searched for lower magnetic states in small cells. Those phases were picked from lists of known and predicted crystals by earlier calculations and learned potentials' estimates, so one may have been missed. Unmeasured cells that seem to be only the host with a little of the guest weren't counted."], "on HSE06": ["The defect's levels aren't settled, since at a charge of −3 a rearrangement reached the far half of the cell. Started from the same rearrangement, the perfect supercell gains nothing that matters in PBEsol, so the rearrangement is the defect's own, and reaches too far for this cell. The study goes on without counting those runs of the defect, so none of the numbers below is settled. That leaves no calculated state at a charge of −3, though one there may be stable. It may lie far lower, so any formation energy below may be far too high, and any charge beyond those that were calculated is a guess.", "Our DFT code then relaxed the perfect cell and eleven of the defect's structures in HSE06, on the same lattice but without dispersion forces. The perfect cell's atoms moved by up to 0.03 Å, which gained 0.08 eV, and the defect's structures were given the same moves beforehand. The valence-band top and the gap of 0.73 eV are HSE06's by our DFT code for the crystal's own cell, whose atoms were relaxed likewise, but on a k-mesh and with its symmetry kept. That narrowed the gap by 0.03 eV.", "At each structure's end our DFT code searched for a lower electronic state, with the net spin free. The atoms were held in that search, so it can miss a state that is lower only once they have moved. For the states that count it found none more than 0.03 eV lower.", "At a charge of 0 the defect was also relaxed from the structure and spin that it has in DD-RSH-CAM, which gave no clearly lower state that it holds tightly. At a charge of −1 the defect was also relaxed from the structure and spin that it has in DD-RSH-CAM, which gave no clearly lower state that it holds tightly.", "As the Fermi level rises through the gap, the defect's charge goes from 0 to −1. (0/−1) lies 0.21 eV above the valence-band top and 0.52 eV below the conduction-band bottom.", "Counting from the valence-band top, the study from r²SCAN+rVV10's energies, in HSE06's gap of 0.76 eV on r²SCAN's structure, has (+2/+1) at 0.09 eV; (+1/0) at 0.21 eV; (0/−1) at 0.51 eV.", "In HSE06 some of the charge is in a band at a charge of +2, so that state is left out.", "The defect's own relaxation in HSE06 gained 0.19 eV at +1, 0.09 eV at 0 and 0.09 eV at −1.", "At a charge of 0 the defect can capture an electron from the conduction-band bottom, which frees 0.52 eV. Its luminescence isn't settled, since its levels aren't, so these numbers are only for information. The atoms then move, by 8.0 amu^½ Å in mass-weighted distance, and give 0.27 eV to phonons, so the emission peaks at 0.25 eV. Of that relaxation, 0.06 eV is the correction for the cell's size, mostly for the ions' polarisation beyond it. The motion and its forces are only those within the cell. By the forces that set off that motion, the phonons' mean energy is 13 meV, and so the Huang–Rhys factor is 21. That makes the band 0.14 eV wide at half its height in the cold, and 0.28 eV at 300 K. The two states' parabolas cross 0.06 eV up, which is the classical barrier to capture without light. Any error in HSE06's gap passes into these energies.", "Where Fe has a partly filled d or f shell, its levels are less sure, since its starting structures and spins come from semilocal functionals, and a hybrid too can misplace such a shell.", "These further numbers aren't settled. A state at a charge of −3 isn't counted, since a rearrangement reached the far half of the cell before the hybrid's own relaxation. If it is counted, then by HSE06's own states, at +2, +1, 0, −1 and −3, the uncounted state at a charge of −3 misses being stable by 0.03 eV."], "on DD-RSH-CAM": ["The defect's levels aren't settled, since at a charge of −3 a rearrangement reached the far half of the cell. Started from the same rearrangement, the perfect supercell gains nothing that matters in PBEsol, so the rearrangement is the defect's own, and reaches too far for this cell. The study goes on without counting those runs of the defect, so none of the numbers below is settled. That leaves no calculated state at a charge of −3, though one there may be stable. It may lie far lower, so any formation energy below may be far too high, and any charge beyond those that were calculated is a guess.", "Our DFT code then relaxed the perfect cell and eleven of the defect's structures in DD-RSH-CAM, on the same lattice but without dispersion forces. The perfect cell's atoms moved by up to 0.02 Å, which gained 0.01 eV, and the defect's structures were given the same moves beforehand. The valence-band top and the gap of 0.60 eV are DD-RSH-CAM's by our DFT code for the crystal's own cell, whose atoms were relaxed likewise, but on a k-mesh and with its symmetry kept. That hardly changed the gap. DD-RSH-CAM's share of exact exchange falls from 100% at short range to 3% at long range, which is the inverse of the crystal's electronic permittivity, and is half way between at 0.4 Å.", "At each structure's end our DFT code searched for a lower electronic state, with the net spin free. The atoms were held in that search, so it can miss a state that is lower only once they have moved. At a charge of 0 the state that counts is that search's, with five unpaired electrons, and lies 0.09 eV below the state with three unpaired electrons from which the search began, which is part of its gain on relaxing.", "At a charge of 0 the defect was also relaxed from the structure and spin that it has in HSE06, which gave no clearly lower state that it holds tightly. At a charge of −1 the defect was also relaxed from the structure and spin that it has in HSE06, which gave no clearly lower state that it holds tightly.", "As the Fermi level rises through the gap, the defect's charge goes from 0 to −1. (0/−1) lies 0.03 eV above the valence-band top and 0.57 eV below the conduction-band bottom.", "Counting from the valence-band top, the study from r²SCAN+rVV10's energies, in HSE06's gap of 0.8 eV, has (+2/+1) at 0.09 eV; (+1/0) at 0.21 eV; (0/−1) at 0.51 eV. That puts (+2/+1) 0.67 eV, (+1/0) 0.55 eV and (0/−1) 0.25 eV below HSE06's conduction-band bottom.", "In DD-RSH-CAM some of the charge is in a band at a charge of +2 and +1, so those are left out.", "The defect's own relaxation in DD-RSH-CAM gained 0.42 eV at 0 and 0.20 eV at −1.", "Where Fe has a partly filled d or f shell, its levels are less sure, since its starting structures and spins come from semilocal functionals, and a hybrid too can misplace such a shell.", "These further numbers aren't settled. A state at a charge of −3 isn't counted, since a rearrangement reached the far half of the cell before the hybrid's own relaxation. If it is counted, then by DD-RSH-CAM's own states, at +2, +1, 0, −1 and −3, the uncounted state at a charge of −3 misses being stable by 0.14 eV."]}, "run_times": ["HSE06 single point, with a search for lower states, in our DFT code, 2 runs (50 atoms): 439 to 2,640 s each on 8 vCPUs (Intel Xeon).", "HSE06 relaxation, with a search for lower states, in our DFT code, 13 runs (50 atoms): 481 to 10,292 s each on 8 vCPUs (AMD EPYC, Intel Xeon).", "HSE06 band edges of the host in our DFT code, 2 runs (10 atoms): 55 to 85 s each on 16 vCPUs (AMD EPYC, Intel Xeon).", "HSE06 relaxation of the host's own cell in our DFT code (10 atoms): 131 s on 8 vCPUs (Intel Xeon).", "DD-RSH-CAM single point, with a search for lower states, in our DFT code (50 atoms): 779 s on 8 vCPUs (Intel Xeon).", "DD-RSH-CAM relaxation, with a search for lower states, in our DFT code, 13 runs (50 atoms): 463 to 27,404 s each on 8 vCPUs (AMD EPYC, Intel Xeon).", "DD-RSH-CAM band edges of the host in our DFT code, 2 runs (10 atoms): 92 to 96 s each on 16 vCPUs (Intel Xeon).", "DD-RSH-CAM relaxation of the host's own cell in our DFT code (10 atoms): 118 s on 8 vCPUs (Intel Xeon)."]}